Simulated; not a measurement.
{"formula": "AgCr2PaO8", "space_group": "I-4m2", "property": "band gap and magnetic moments under pressure", "method": {"name": "r²SCAN, from cells of slightly less and more volume with the shape and atoms relaxed, at 0 K", "program": "dft", "known_error": "In our tests of r²SCAN on nine mostly stiff crystals without moments, the gap's dE/d ln V was on average 1.0 eV from the measured one and its dE/dP 7 meV per GPa, though a soft crystal's error per GPa can be many times that, and those tests say nothing of a magnet's slopes."}, "notes": ["The slopes leave out spin–orbit coupling, which can change them.", "The remaining notes are on the crystal's structure and ground state.", "Few compounds of Pa have been made, so a missing competing phase is likelier than usual.", "r²SCAN can choose the wrong magnetic order, or give one to a crystal that really has none."], "caution": "The crystal's structure or ground state is in some doubt; see the notes after the results.", "values": {"gap_slope_with_pressure_meV_per_GPa": -13.8, "gap_slope_with_log_volume_eV": 1.97, "least_direct_gap_slope_with_log_volume_eV": 1.17, "log_moment_slope_with_log_volume": 0.17, "hydrostatic_bulk_modulus_GPa": 143}, "structure": {"cell": {"a": 7.041, "c": 6.436}, "sites": [["Ag", "2a", 0, 0, 0], ["Cr", "2b", 0, 0, 0.5], ["Cr", "2c", 0, 0.5, 0.25], ["Pa", "2d", 0, 0.5, 0.75], ["O", "8i", 0.2064, 0, 0.3455], ["O", "8i", 0.3198, 0, 0.9132]], "relaxed_in": "r²SCAN", "starting_structure": "a calculated one from the Alexandria database"}, "ground_state": {"method": "r²SCAN", "program": "dft", "energy_above_hull_meV_per_atom": 83, "band_gap_eV": 0.51, "band_gap_with_spin_orbit_eV": 0.51, "magnetic_order": "ferromagnetic", "kind_of_order_is_decided_in_this_method": false}, "notes_on_the_results": {"notes": ["With 2% less and more volume (steps of 0.02 in ln V), and the shape and atoms relaxed, in the same magnetic order, the pressure changes by +2.98 and −2.72 GPa, which is a bulk modulus of 143 GPa. Each 1% of volume changes a by 0.35% and c by 0.29%.", "The r²SCAN gap changes by −39 meV when squeezed and by +40 meV when stretched, so dE/d ln V is 1.97 eV and dE/dP is −13.8 meV per GPa.", "The least direct gap changes by −22 meV when squeezed and by +25 meV when stretched, so its dE/d ln V is 1.17 eV and its dE/dP is −8.2 meV per GPa.", "The integral of the spin density's size, which is 0.18 μB per atom, changes by −0.33% when squeezed and by +0.36% when stretched, so d ln m/d ln V is 0.17. The net moment doesn't change.", "The remaining notes are on the crystal's structure and ground state.", "The magnetic order is undecided, since the lowest states are too close to rank with confidence.", "The gap depends on the order: in r²SCAN and on the same k-points, another state, with opposed spins and no net moment, has a gap that is 0.29 eV wider.", "Without a U, the gap in r²SCAN of a compound with moments on an open d shell can be several times too narrow."]}, "run_times": {"this_property": ["r²SCAN relaxation in a fixed cell, 5 runs (12 atoms, 256 k-points, spin-polarised): from 24 s (1 step) to 74 s (5 steps) on 16 vCPUs, summing to 3.6 min.", "r²SCAN single point with band energies, 3 runs (12 atoms, 256 k-points, bands at 38 k-points, spin-polarised): 15 to 24 s each on 16 vCPUs (Intel Xeon), summing to 57 s.", "Together these used 74 vCPU-minutes."]}}